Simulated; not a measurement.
{"formula": "Ba2In4Ga3Al", "space_group": "P-4m2", "property": "electric field gradients and quadrupole couplings", "method": {"name": "r²SCAN", "program": "dft", "known_error": "In our tests on 74 crystals, 83 quadrupole couplings of various elements lay typically 10% from the measured ones, and within 25% four times in five, though small ones can be far off."}, "notes": ["The gradients are for atoms at rest. Vzz is the tensor's principal value of largest size. A coupling is the size of eQVzz/h, for the isotope's tabulated quadrupole moment Q (Stone, IAEA, INDC(NDS)-0833, 2021). A site's number counts its element's sites in the structure's order.", "Spin–orbit coupling is left out, which can move the gradients at and beside In. In our tests it moved some heavy elements' by next to nothing, and Bi's in Bi₂Se₃ by over half."], "structure": {"cell": {"a": 4.786, "c": 11.494}, "sites": [["Ba", "2g", 0, 0.5, 0.2517], ["In", "1a", 0, 0, 0], ["In", "1b", 0.5, 0.5, 0], ["In", "2g", 0, 0.5, 0.6296], ["Ga", "1c", 0.5, 0.5, 0.5], ["Ga", "2g", 0, 0.5, 0.8658], ["Al", "1d", 0, 0, 0.5]], "relaxed_in": "r²SCAN", "starting_structure": "a calculated one from the Alexandria database"}, "values": {"sites": {"Ba": {"Vzz_1e21_V_per_m2": 3.46, "asymmetry": 0.2, "isotope": "137Ba", "quadrupole_coupling_size_MHz": 19.8, "highest_NQR_line_MHz": 9.95}, "In1": {"Vzz_1e21_V_per_m2": -9.86, "asymmetry": 0.0, "isotope": "115In", "quadrupole_coupling_size_MHz": 184, "highest_NQR_line_MHz": 30.7}, "In2": {"Vzz_1e21_V_per_m2": -9.56, "asymmetry": 0.0, "isotope": "115In", "quadrupole_coupling_size_MHz": 178, "highest_NQR_line_MHz": 29.7}, "In3": {"Vzz_1e21_V_per_m2": 4.21, "asymmetry": 0.6, "isotope": "115In", "quadrupole_coupling_size_MHz": 78.5, "highest_NQR_line_MHz": 12.7}, "Ga1": {"Vzz_1e21_V_per_m2": -6.5, "asymmetry": 0.0, "isotope": "69Ga", "quadrupole_coupling_size_MHz": 26.9, "highest_NQR_line_MHz": 13.4}, "Ga2": {"Vzz_1e21_V_per_m2": -1.34, "asymmetry": 0.16, "isotope": "69Ga", "quadrupole_coupling_size_MHz": 5.54, "highest_NQR_line_MHz": 2.78}, "Al": {"Vzz_1e21_V_per_m2": -1.97, "asymmetry": 0.0, "Vzz_axis": "along c", "isotope": "27Al", "quadrupole_coupling_size_MHz": 6.99, "highest_NQR_line_MHz": 2.1}}}, "ground_state": {"method": "r²SCAN", "program": "dft", "energy_above_hull_meV_per_atom": 34, "magnetic_order": "none"}, "notes_on_the_results": {"notes": ["By Löwdin's projections, Al's p orbital along the axis of Vzz holds 0.76 electrons, and the two across it 0.61 each on average. These counts move charge from anions to cations, so they compare only between sites with like neighbours, and to about 0.03 electron. In our tests an imbalance of under 0.2 electron followed the gradient poorly.", "At Ba, In1, In2, In3, Ga1 and Ga2, a coarser mesh of k-points may change the gradient by up to a quarter, or by 0.04 × 10²¹ V/m² where it is small."]}, "run_times": {"this_property": ["r²SCAN single point with electric field gradients, 2 runs (10 atoms): 15 s (726 k-points) and 23 s (1,440 k-points) on 16 vCPUs (AMD EPYC).", "r²SCAN single point (10 atoms, 384 k-points): 43 s on 4 vCPUs (AMD EPYC).", "Together these used 13 vCPU-minutes."]}}